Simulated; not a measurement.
{"material": "amorphous Fe₃₉Co₂₅P₂₀B₁₆", "nominal_atomic_percent": {"B": 16.0, "Co": 25.0, "Fe": 39.0, "P": 20.0}, "how_its_cells_were_made": "The learned potential PET-OMat-S 1.0 cooled 4 melts of about 100 atoms (starting temperature 2300 to 2600 K) at 64 to 70 K/ps, with its pressure corrected to DFT's, to 45% of their starting temperature, and then to 300 K in a few ps. VASP, in r²SCAN at one k-point, with collinear spin from a ferromagnetic start, then relaxed each glass's atoms and volume at 0 K. So fast a quench leaves more disorder than a real glass has, and the composition may really crystallise or unmix.", "cell": "Number 3 of 4. One cell's values scatter about the glass's.", "atoms_in_the_cell": {"B": 16, "Co": 24, "Fe": 38, "P": 20}, "structure": {"method": "A learned potential's quench, relaxed in r²SCAN by VASP.", "cubic_cell_side_angstrom": 10.108, "positions_angstrom": {"B": [[9.68, 5.98, 7.56], [7.97, 5.66, 7.17], [6.47, 9.69, 2.46], [3.21, 3.43, 5.55], [2.33, 5.13, 2.56], [10.08, 9.88, 8.91], [10.08, 3.75, 2.78], [0.48, 2.43, 3.91], [4.41, 7.55, 3.71], [7.08, 8.61, 0.99], [0.6, 4.5, 7.18], [8.53, 8.97, 8.13], [1.18, 3.68, 8.79], [9.25, 4.86, 3.82], [9.25, 1.92, 0.12], [7.36, 6.0, 5.58]], "Co": [[3.64, 4.31, 3.86], [0.24, 7.95, 8.21], [1.9, 9.87, 8.28], [1.38, 6.26, 6.46], [8.62, 2.97, 4.39], [2.61, 4.2, 7.32], [5.7, 5.92, 4.44], [3.48, 8.18, 9.49], [6.01, 7.77, 2.58], [2.49, 6.65, 3.93], [5.83, 3.85, 2.86], [3.92, 6.37, 7.75], [7.48, 10.01, 6.63], [4.21, 7.69, 5.67], [4.45, 0.27, 8.58], [3.3, 0.96, 2.31], [8.9, 8.82, 0.05], [8.31, 8.94, 2.77], [0.03, 3.69, 0.41], [9.53, 1.98, 2.1], [1.11, 5.68, 8.93], [6.69, 9.03, 9.0], [5.19, 9.51, 0.87], [1.23, 9.01, 0.41]], "Fe": [[2.2, 6.64, 1.14], [5.59, 1.48, 1.93], [6.47, 4.77, 8.4], [2.4, 1.84, 4.53], [9.91, 0.03, 6.7], [9.26, 5.06, 5.76], [6.41, 2.3, 7.66], [1.3, 8.59, 5.54], [8.3, 4.33, 2.11], [3.34, 8.47, 2.09], [7.03, 0.71, 4.14], [2.75, 2.19, 8.88], [5.99, 6.88, 0.11], [4.28, 5.98, 2.16], [7.68, 0.6, 1.06], [4.84, 2.2, 4.46], [1.22, 4.37, 4.52], [8.28, 0.9, 8.76], [8.25, 6.66, 3.79], [5.04, 4.32, 6.38], [6.55, 8.18, 4.95], [8.2, 6.75, 8.92], [0.83, 8.22, 2.84], [1.36, 1.5, 0.6], [8.82, 7.58, 6.36], [6.33, 6.92, 7.11], [0.2, 0.39, 4.01], [8.23, 6.79, 1.31], [3.47, 9.91, 6.06], [0.35, 5.78, 2.38], [0.3, 1.85, 8.52], [2.6, 4.17, 0.35], [5.33, 4.41, 0.45], [1.82, 3.11, 2.38], [0.38, 2.66, 6.04], [4.06, 2.07, 6.8], [8.91, 3.92, 8.12], [4.79, 9.67, 3.84]], "P": [[7.45, 2.37, 2.61], [2.42, 9.69, 3.93], [4.0, 3.07, 1.96], [1.94, 1.37, 6.87], [0.15, 7.06, 0.34], [8.65, 9.3, 4.9], [9.9, 10.0, 1.71], [5.57, 0.57, 5.92], [3.83, 6.06, 9.89], [3.41, 5.61, 5.68], [4.48, 3.62, 8.47], [8.46, 2.01, 6.66], [0.27, 6.71, 4.6], [6.64, 3.89, 4.92], [3.11, 0.1, 0.22], [6.13, 1.14, 9.66], [7.93, 4.74, 10.11], [4.91, 8.45, 7.77], [2.39, 7.92, 7.5], [6.58, 5.72, 2.31]]}}, "density": {"method": "The volume that VASP's r²SCAN gave after the learned potential's quench.", "known_error": "Against 31 measured amorphous metals it was 3% high on average, and its root-mean-square error in a change was 9%.", "g_per_cm3": 6.96}}